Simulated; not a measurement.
{"formula": "Sr3Ti2O7", "space_group": "I4/mmm", "property": "point defect", "of": {"defect": "interstitial Sr"}, "method": {"name": "HSE06 supercell at one k-point, with the atoms relaxed from where r²SCAN left them after a search in PBEsol, and corrected for its size, with r²SCAN's changes of energy in a larger supercell of 240 atoms", "program": "VASP 6.6.1, with our DFT code for the band gap and the permittivities, and pydefect 0.10.1 for the correction", "known_error": "This sort of defect wasn't checked systematically, but donors' levels deeper than 0.1 eV were 0.3 eV from measured ones on average, and anion vacancies' 0.5 eV; those tests had no larger supercell and no relaxation in the hybrid."}, "notes": ["Charges from +2 to 0 were calculated, in a supercell of 108 atoms whose images lie 11.7 Å apart. There, at one mean-value k-point, away from Γ, VASP relaxed 15 defect structures with PBEsol, and then, with r²SCAN, the best at each charge that the defect held. A relaxation stops, often at its first step in the second functional, once it is predicted to gain under 4 meV more in the first or 8 meV in the second, and that gain is counted. One that runs out of steps may have up to 50 meV left. The size correction (after Kumagai and Oba) uses a static permittivity of 28 to 183 by axis.", "Only its likeliest places were calculated, so a lower one may have been missed. Only the nearest neighbours are listed, so longer bonds may be left out.", "A shallow level's depth isn't the hybrid's own, since the model takes its mass and permittivity from the study in r²SCAN. In such a compound of Ti, HSE06's gap may be too wide as well as too narrow, and the levels' depths err with it.", "The remaining notes are on the crystal's structure and ground state.", "The gap in r²SCAN is typically 20 to 30% too narrow, by our tests."], "caution": "Some of these results are doubtful; see the notes after them.", "structure": {"cell": {"a": 3.902, "c": 20.343}, "sites": [["Sr", "2a", 0, 0, 0], ["Sr", "4e", 0, 0, 0.1843], ["Ti", "4e", 0, 0, 0.4024], ["O", "2b", 0, 0, 0.5], ["O", "4e", 0, 0, 0.3064], ["O", "8g", 0, 0.5, 0.0961]], "relaxed_in": "r²SCAN", "starting_structure": "a measured one from the Crystallography Open Database"}, "values": {"host_band_gap_eV": 3.46, "stable_charges": [2, 1, 0], "further_charges_may_be_stable": true, "transition_levels": [{"charges": "+2/+1", "above_valence_band_eV": 3.46, "below_conduction_band_eV": 0.0, "kind": "shallow donor"}, {"charges": "+1/0", "above_valence_band_eV": 3.46, "below_conduction_band_eV": 0.0, "kind": "shallow donor"}]}, "ground_state": {"method": "r²SCAN", "program": "our DFT code", "energy_above_hull_meV_per_atom": 0, "magnetic_order": "none"}, "notes_on_the_results": {"notes": ["VASP then relaxed the perfect cell and two of the defect's structures in HSE06, on the same lattice. The perfect cell's atoms moved by up to 0.01 Å, which gained 0.03 eV, and the defect's structures were given the same moves beforehand. The valence-band top is the perfect cell's highest level, moved by r²SCAN's step from its k-point to the true top. The gap of 3.46 eV is HSE06's by our DFT code on r²SCAN's structure, plus the 0.02 eV by which relaxing widened it at the cell's k-point.", "With r²SCAN, VASP also relaxed the states that are stable or nearly so in a larger supercell, of 240 atoms whose images lie 15.3 Å apart, and corrected them likewise. That changed their energies by +0.01 eV at +2. HSE06 wasn't run in that cell, and its energies at those charges are given the same changes.", "As the Fermi level rises through the gap, the defect's charge goes from +2 to +1, then 0. (+2/+1) is shallow: no deeper state of its electron was found, and a hydrogen-like model with a calculated band mass of 0.66 free-electron masses binds it by under 0.01 eV. (+1/0) is shallow: no deeper state of its electron was found, and a hydrogen-like model with a calculated band mass of 0.66 free-electron masses binds it by under 0.01 eV. No negative state was found to be stable in the gap.", "Counting from the valence-band top, the study from r²SCAN's energies, in HSE06's gap of 3.44 eV on r²SCAN's structure, has (+2/+1) shallow, under 0.01 eV from the conduction-band bottom by a hydrogen-like model; (+1/0) shallow, under 0.01 eV from the conduction-band bottom by a hydrogen-like model.", "At a charge of +2, it has 6 O at 2.38 to 2.72 Å and 4 Sr at 2.81 Å.", "In HSE06 some of the charge is in a band at a charge of +1, so that state is left out.", "The defect's own relaxation in HSE06 gained 0.03 eV at +2.", "No run was made at a negative charge, since the search stops where PBEsol shows no level of the defect's own for more electrons, so such a state isn't ruled out.", "These further numbers aren't settled. A state at a charge of +1 isn't counted, since some of the charge is in a band. If it is counted, then by HSE06's own states, at +2 and +1, (+2/+1) lies 0.04 eV inside the conduction band. The energy of so spread an electron depends on the cell. At its one k-point, the perfect crystal's lowest empty level lies 0.17 eV above the conduction-band bottom, and the electron gains up to 0.09 eV by exchange with itself."]}, "run_times": {"this_property": ["Our DFT code, r²SCAN single point (12 atoms, 64 k-points): 7 s on 4 vCPUs (AMD EPYC).", "Our DFT code, HSE06 single point with band energies (12 atoms, 64 k-points, bands at 4 k-points): 12 min on 16 vCPUs (AMD EPYC).", "Our DFT code, r²SCAN single point with band energies (12 atoms, 144 k-points, bands at 4 k-points): 9 s on 4 vCPUs (AMD EPYC).", "Our DFT code, r²SCAN DFPT Γ-point phonons, permittivity and Born charges with their ground state (12 atoms, 100 k-points, further k-points of its own for the field's response): 16 s on 16 vCPUs (AMD EPYC).", "pydefect, finite-size charge corrections, 14 runs: 2 to 5 s each on 4 vCPUs, summing to 38 s.", "Its runs, timed or not, include those on the perfect crystal, and the semilocal search for the defect's structures."]}}